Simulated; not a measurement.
{"formula": "Zn5Te4S", "space_group": "Imm2", "property": "surface energy and band edges", "of": {"face": "(1 0 0)", "termination": "Zn5Te4S, with Zn5Te4S at 2.10 Å beneath it as cut"}, "method": {"name": "r²SCAN+rVV10 on a slab, with HSE06 for the band edges that are marked so", "program": "dft", "known_error": "In our tests on ten faces, ionisation energies were on average 0.4 eV off in HSE06 and 0.8 in r²SCAN, and up to 1.1 and 1.7 too low (MgO), and seven faces' affinities 0.3 and 0.4 eV off on average, and up to 0.9 and 1.2; the surface energy is untested."}, "notes": ["The cut breaks 6.4 Zn–Te (2.61 to 2.62 Å) and 1.6 Zn–S (2.43 Å) bonds per nm², for the two new faces together.", "The slab is bare and stoichiometric. A learned potential (PET-OMat) chose its cut and starting positions, from which r²SCAN+rVV10 relaxed it, with its middle held. A reconstruction may have been missed.", "The remaining notes are on the crystal's structure and ground state.", "The gap in r²SCAN+rVV10 is typically 20 to 30% too narrow, by our tests.", "With spin–orbit coupling a gap in r²SCAN+rVV10 is usually too narrow, so it needn't be nearer the real one than the gap without."], "values": {"surface_energy_J_per_m2": 0.43, "ionisation_energy_eV": 5.28, "electron_affinity_eV": 3.81, "ionisation_energy_hse06_eV": 5.53, "electron_affinity_hse06_eV": 3.56, "gap_at_face_eV": 1.47, "tensile_surface_stress_averaged_over_directions_N_per_m": 0.3, "outer_atoms_move_out_from_slab_middle_A": {"Zn": {"least": -0.74, "greatest": -0.43}, "Te": {"least": 0.21, "greatest": 0.34}, "S": -0.23}}, "structure": {"cell": {"a": 4.204, "b": 21.059, "c": 5.909}, "sites": [["Zn", "2a", 0, 0, 0], ["Zn", "4d", 0, 0.2007, 0.0522], ["Zn", "4d", 0, 0.4113, 0.0535], ["Te", "4d", 0, 0.0953, 0.2894], ["Te", "4d", 0, 0.3048, 0.2916], ["S", "2b", 0, 0.5, 0.2928]], "relaxed_in": "r²SCAN+rVV10", "starting_structure": "a calculated one, made by putting other elements into a structure from the Materials Project or the Crystallography Open Database and relaxing it with the learned potential PET-OMat", "slab": {"atoms": 80, "thickness_A": 16.8, "surface_cell": {"a": 5.91, "b": 21.06, "gamma": 90.0}}}, "ground_state": {"method": "r²SCAN+rVV10", "program": "dft", "energy_above_hull_meV_per_atom": 30, "magnetic_order": "none"}, "notes_on_the_results": {"notes": ["The values leave out spin–orbit coupling, which takes the crystal's gap from 1.47 to 1.31 eV, and can move both band edges."]}, "run_times": {"this_property": ["The learned potential PET-OMat, first guess at the structure, which DFT may not use (10 atoms): 9 s on 4 vCPUs (Intel Xeon).", "The learned potential PET-OMat, screening and relaxations of candidate slabs, 3 runs (at most 128 atoms): from 31 s (1 face) to 4.4 min (14 faces) on 16 vCPUs (AMD EPYC), summing to 6.5 min.", "r²SCAN+rVV10 single point, 7 runs (cell with vacuum): from 16 s (20 atoms, 20 k-points) to 62 s (80 atoms, 4 k-points) on 16 vCPUs (Intel Xeon), summing to 4.0 min.", "r²SCAN+rVV10 single point, 10 runs: from 11 s (10 atoms, 48 k-points) to 65 s (50 atoms, 4 k-points, cell with vacuum) on 4 vCPUs, summing to 5.0 min.", "r²SCAN+rVV10 relaxation in a fixed cell, 2 runs (10 atoms, 12 k-points, cell with vacuum, 4 steps): 20 to 29 s each on 4 vCPUs (Intel Xeon).", "r²SCAN+rVV10 relaxation in a fixed cell, 6 runs (cell with vacuum): from 17 s (20 atoms, 12 k-points, 4 steps) to 1.8 min (80 atoms, 4 k-points, 4 steps) on 16 vCPUs, summing to 5.5 min.", "r²SCAN+rVV10 single point with band energies, 4 runs (cell with vacuum): from 27 s (20 atoms, 20 k-points, bands at 33 k-points) to 7.8 min (80 atoms, 4 k-points, bands at 14 k-points) on 16 vCPUs (Intel Xeon), summing to 12 min.", "r²SCAN+rVV10 single point with band energies, 2 runs (10 atoms, bands at 1 k-point): 12 s (25 k-points) and 18 s (64 k-points) on 4 vCPUs (Intel Xeon).", "HSE06 single point with band energies (10 atoms, 64 k-points, bands at 1 k-point): 25 s on 16 vCPUs (AMD EPYC).", "HSE06 single point, 4 runs (cell with vacuum): from 13 s (10 atoms, 9 k-points) to 6.0 min (50 atoms, 3 k-points) on 16 vCPUs (Intel Xeon), summing to 9.4 min.", "Together these used 10 vCPU-hours.", "These runs were for 4 cuts of its faces together."]}}